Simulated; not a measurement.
{"formula": "Pd8Pt2Ge", "space_group": "C2/m", "property": "electric field gradients and quadrupole couplings", "method": {"name": "r²SCAN", "program": "our DFT code", "known_error": "These runs use's own PAW data, which differ from the ground state's."}, "notes": ["The gradients are for atoms at rest. Vzz is the tensor's principal value of largest size. A coupling is the size of eQVzz/h, for the isotope's tabulated quadrupole moment Q (Stone, IAEA, INDC(NDS)-0833, 2021). A site's number counts its element's sites in the structure's order.", "Spin–orbit coupling is left out, which can move the gradients at and beside Pt. In our tests it moved some heavy elements' by next to nothing, and Bi's in Bi₂Se₃ by over half.", "We haven't compared a gradient at Pt with measurement, so the known error doesn't cover it."], "caution": "Some of these results are doubtful; see the notes after them.", "values": {"sites": {"Pd1": {"Vzz_1e21_V_per_m2": 3.11, "asymmetry": 0.1, "isotope": "105Pd", "quadrupole_coupling_size_MHz": 49.6, "highest_NQR_line_MHz": 14.8}, "Pd2": {"Vzz_1e21_V_per_m2": 2.42, "asymmetry": 0.16, "isotope": "105Pd", "quadrupole_coupling_size_MHz": 38.7, "highest_NQR_line_MHz": 11.5}, "Pd3": {"Vzz_1e21_V_per_m2": -2.99, "asymmetry": 0.71, "isotope": "105Pd", "quadrupole_coupling_size_MHz": 47.8, "highest_NQR_line_MHz": 13.3}, "Pd4": {"Vzz_1e21_V_per_m2": -2.1, "asymmetry": 0.61, "isotope": "105Pd", "quadrupole_coupling_size_MHz": 33.5, "highest_NQR_line_MHz": 9.47}, "Pt": {"Vzz_1e21_V_per_m2": -5.0, "asymmetry": 0.16, "Vzz_axis": "at 44° to its shortest bond (to Pd)"}, "Ge": {"Vzz_1e21_V_per_m2": -1.72, "asymmetry": 0.74, "isotope": "73Ge", "quadrupole_coupling_size_MHz": 8.16, "highest_NQR_line_MHz": 1.3}}}, "structure": {"cell": {"a": 14.035, "b": 3.944, "c": 6.119, "beta": 104.97}, "sites": [["Pd", "4i", 0.0893, 0, 0.4419], ["Pd", "4i", 0.1794, 0, 0.9068], ["Pd", "4i", 0.3653, 0, 0.8254], ["Pd", "4i", 0.4558, 0, 0.2706], ["Pt", "4i", 0.2752, 0, 0.3677], ["Ge", "2a", 0, 0, 0]], "relaxed_in": "r²SCAN", "starting_structure": "a calculated one from the Alexandria database"}, "ground_state": {"method": "r²SCAN", "program": "our DFT code", "energy_above_hull_meV_per_atom": 36, "magnetic_order": "none"}, "notes_on_the_results": {"notes": ["By Löwdin's projections in our DFT code, Pt's d orbitals hold 8.99 electrons, and dxy + dx²−y² − (dxz + dyz)/2 − dz² is −0.09, with z along the axis of Vzz. These counts move charge from anions to cations, so they compare only between sites with like neighbours, and to about 0.03 electron. A positive imbalance makes Vzz more positive, but uneven p orbitals, which aren't counted, often outweigh it.", "The gradient at Pd1, Pd2, Pd3, Pd4 and Pt is what is left of large parts that cancel. In our repeats of gradients over 0.3 × 10²¹ V/m² that passed our other checks, our DFT code's and VASP's sizes differed by over a quarter at 3 of 36 sites of Pd.", "At Pd1, Pd2, Pd3, Pd4 and Ge, a coarser mesh of k-points may change the gradient by up to a quarter, or by 0.04 × 10²¹ V/m² where it is small."]}, "run_times": {"this_property": ["Our DFT code, r²SCAN single point with electric field gradients (11 atoms, 1,280 k-points): 43 s on 16 vCPUs (Intel Xeon).", "Our DFT code, r²SCAN single point with electric field gradients on a coarser k-mesh as a check (11 atoms, 600 k-points): 78 s on 4 vCPUs (Intel Xeon).", "Our DFT code, r²SCAN single point (11 atoms, 600 k-points): 22 s on 16 vCPUs (AMD EPYC).", "Together these used 23 vCPU-minutes."]}}